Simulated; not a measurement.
{"formula": "Y3Ga5O12", "space_group": "Ia-3d", "property": "the band gap in LAK, TASK, mTASK or HLE17, semilocal stand-ins for a hybrid", "method": {"name": "a meta-GGA made for gaps, starting from the crystal as relaxed in r²SCAN", "program": "VASP 6.6.1", "settings": {"functional": "LAK"}, "run_in": "LAK", "in_general": "Each meta-GGA is self-consistent on the ground state's structure and magnetic order, without spin–orbit coupling. In our tests against measured gaps, mean errors for s–p semiconductors and wide-gap insulators were: TASK +0.1 and −0.5 eV, mTASK +0.4 and +0.5, LAK −0.2 and −2.4, HLE17 −0.3 and −1.7, and r²SCAN −0.6 and −2.5. All were low for oxides with empty d shells, and TASK averaged −0.7 in oxides and fluorides. VASP gives the levels, and our own scripts find the band edges. Any check in GPAW calls Libxc through a wrapper of our own for LAK and HLE17, and makes some of its PAW files afresh."}, "values": {"band_gap_in_LAK_in_eV": 4.52, "excess_of_the_least_direct_gap_over_the_band_gap_in_LAK_in_eV": 0}, "structure": {"cell": {"a": 12.282}, "sites": [["Y", "24c", 0.125, 0, 0.25], ["Ga", "16a", 0, 0, 0], ["Ga", "24d", 0.375, 0, 0.25], ["O", "96h", 0.0276, 0.0552, 0.6499]], "relaxed_in": "r²SCAN", "starting_structure": "a measured one from the Crystallography Open Database"}, "notes_on_the_results": {"notes": ["Band gap in LAK, by VASP, on the structure that r²SCAN gave: 4.52 eV, direct, at Γ.", "Band gap in r²SCAN itself, by our DFT code in the ground state: 4.27 eV, direct, at Γ."]}, "run_times": {"this_calculation": ["VASP, LAK ground state and band-edge search (80 atoms, 3×3×3 k-mesh): 39 min on 16 vCPUs (Intel Xeon)."]}}